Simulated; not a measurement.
{"formula": "RbBePaSe4", "space_group": "P2_1/m", "property": "Bader charges", "method": {"name": "r²SCAN+rVV10, with Bader's analysis of the density", "program": "our DFT code", "known_error": "In our tests on over 100 crystals, our DFT code's and VASP's mean charges of an element differed by 0.01 e in the median, and by about 0.3 e at most, in perchlorates, where our DFT code's match a calculation with all the electrons."}, "notes": ["Sites are numbered by element in the order of the structure's list, and are given only where an element's atoms differ by 0.05 e or more.", "A Bader charge is not an oxidation state: in a salt it's usually smaller, and in an alloy it also counts how the atoms share the space.", "Our own script averages the atoms' charges, and gives any maximum of the density on a bond between two like atoms of a non-metal or metalloid to those atoms.", "The values leave out spin–orbit coupling.", "The remaining notes are on the crystal's structure and ground state.", "Few compounds of Pa have been made, so a missing competing phase is likelier than usual.", "With spin–orbit coupling a gap in r²SCAN+rVV10 is usually too narrow, so it needn't be nearer the real one than the gap without."], "caution": "The crystal's structure or ground state is in some doubt; see the notes after the results.", "structure": {"cell": {"a": 6.362, "b": 6.681, "c": 9.235, "beta": 109.89}, "sites": [["Rb", "2e", 0.1938, 0.25, 0.4474], ["Be", "2e", 0.1196, 0.25, 0.8358], ["Pa", "2e", 0.6819, 0.25, 0.9425], ["Se", "2e", 0.139, 0.25, 0.0788], ["Se", "2e", 0.7731, 0.25, 0.673], ["Se", "4f", 0.318, 0.5077, 0.7968]], "relaxed_in": "r²SCAN+rVV10", "starting_structure": "a calculated one from the Alexandria database"}, "values": {"mean_charges_e": {"Rb": 0.83, "Be": 1.62, "Pa": 2.18, "Se": -1.16}, "charges_of_unlike_sites_e": {"Se1": -1.15, "Se2": -1.21, "Se3": -1.13}, "mean_basin_volumes_Å3": {"Rb": 28.0, "Be": 2.2, "Pa": 20.0, "Se": 33.6}}, "ground_state": {"method": "r²SCAN+rVV10", "program": "our DFT code", "energy_above_hull_meV_per_atom": 29, "magnetic_order": "none"}, "notes_on_the_results": {"notes": ["The remaining notes are on the crystal's structure and ground state.", "At its size, the gap in r²SCAN+rVV10 is typically 20 to 40% too narrow, by our tests, and can be under half the real one."]}, "run_times": {"this_property": ["Our DFT code, r²SCAN+rVV10 single point with Bader charges (14 atoms, 120 k-points): 16 s on 16 vCPUs (AMD EPYC)."]}}